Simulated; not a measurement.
{"material": "amorphous Ge₃₆Se₄₅Te₁₉", "family": "infrared chalcogenide glasses", "design": {"base": "Se", "second": "Ge", "second_percent": 36, "third": "Te", "third_percent": 19, "fourth": null, "fourth_percent": 0}, "nominal_atomic_percent": {"Ge": 36.0, "Se": 45.0, "Te": 19.0}, "method": "One cell of this glass, which learned potentials quenched from the melt and DFT then relaxed. One cell's values scatter about the glass's. The melts were cooled under a load, which was chosen to bring six trial glasses near their measured densities. So fast a quench leaves more disorder than a real glass has, and the composition may really crystallise or unmix. VASP then calculated the cells in r²SCAN+rVV10 at one k-point, without spin. A cell counts as relaxed if no force is over 0.15 eV/Å. A learned potential proposes how the ions follow a strain or a field, and directions in which it slides are pinned. That can leave one cell's modulus a fifth too high. The moduli are Voigt's averages, an upper bound. Neighbours are counted within 0.4 Å of the sum of their covalent radii but not across four-membered rings, and their means are over the atoms. The mean bond length averages each kind of bond's median. The formation energy is from the elements' crystals and molecules, whose runs had their own cutoff and k-meshes, with no correction. The electrons' responses are plain r²SCAN's. The spectrum is of independent electrons on a finer mesh, with the empty bands raised by HSE06's shift. Tauc's line is fitted where α is 100,000 to 400,000 per cm. The index is at 1550 nm, from that spectrum alone. The index leaves out the defects' absorption, below the Tauc gap or under 0.25 eV in r²SCAN. A nearly gapless cell's index can be a fifth from the others'.", "check_against_measurements": {"summary": "Against measurements on chalcogenide films and glasses, this method's mean error, and its root-mean-square error in a change, were: density 3% low and 4% (32 cases, and 1 with no value); Young's modulus 14% low and 20% (32 cases); index 7% high and 11% (18 cases); dielectric constant κ 4% high and 24% (8 cases, and 2 with no value); Tauc gap 22% low and 29% (27 cases). Over amorphous materials of all sorts, they were 1% high and 2% for 50 bond lengths, and 1% high and 13% for 53 coordination numbers. Between like materials the Tauc gap did no better than predicting no change. There were too few cases to judge dielectric constant κ. No formation energy or thermal conductivity was compared.", "properties": {"density": {"bar": "met", "least_change_taken_as_resolved": "10%"}, "Young's modulus": {"bar": "missed, with an error in a change of 20%, against a bar of 13% and 44% for predicting no change", "least_change_taken_as_resolved": "22%"}, "refractive index": {"bar": "missed, with an error in a change of 11%, against a bar of 3.5% and 22% for predicting no change", "least_change_taken_as_resolved": "13%"}, "mean bond length": {"bar": "missed, with an error in a change of 2.7% among films, against a bar of 2% and 22% for predicting no change", "least_change_taken_as_resolved": "4%"}, "mean coordination number": {"bar": "missed, with an error in a change of 13% (15% among films), against a bar of 10% and 69% for predicting no change", "least_change_taken_as_resolved": "17%"}}, "failed": {"Tauc gap, between like materials": "an error in a change of 29%, against a bar of 9% and 24% for predicting no change"}}, "atoms_in_the_cell": {"Ge": 36, "Se": 45, "Te": 19}, "density_g_per_cm3": 4.722, "youngs_modulus_gpa": 22.223, "mean_coordination": 2.76, "mean_bond_length_angstrom": 2.464, "formation_energy_ev_per_atom": -0.125, "bulk_modulus_gpa": 16.867, "shear_modulus_gpa": 8.678, "failures": [], "structure_from_the_learned_potential": {"cubic_cell_side_angstrom": 14.352, "positions_angstrom": {"Ge": [[7.501, 10.169, 4.508], [8.764, 12.001, 11.167], [12.819, 13.045, 3.247], [13.887, 11.0, 6.14], [9.747, 11.556, 7.609], [9.483, 4.429, 12.848], [1.887, 0.885, 12.697], [5.684, 1.017, 3.863], [8.614, 7.254, 7.078], [11.003, 12.591, 14.306], [11.455, 2.38, 10.57], [11.282, 1.357, 0.563], [10.212, 13.907, 8.523], [1.916, 8.96, 0.997], [7.453, 6.483, 0.639], [5.272, 6.567, 7.029], [5.595, 4.234, 12.327], [3.041, 1.055, 1.709], [3.194, 3.678, 8.133], [8.529, 7.78, 13.144], [9.314, 13.933, 3.103], [4.133, 1.689, 13.006], [0.42, 4.035, 5.482], [2.512, 11.516, 7.96], [11.029, 9.551, 6.648], [5.324, 4.809, 8.723], [0.078, 6.029, 2.183], [8.223, 4.934, 6.386], [0.562, 8.595, 9.033], [5.383, 9.303, 2.332], [11.391, 2.851, 6.88], [3.918, 0.253, 6.895], [2.504, 13.766, 3.469], [10.753, 6.735, 1.187], [1.023, 9.445, 12.201], [1.296, 6.678, 7.627]], "Se": [[12.775, 13.045, 5.676], [5.201, 5.999, 10.813], [10.521, 8.647, 14.122], [11.712, 0.841, 3.062], [5.812, 1.439, 6.208], [4.646, 12.481, 7.667], [2.786, 3.82, 5.797], [9.824, 1.036, 6.717], [9.243, 8.541, 5.072], [13.788, 7.984, 10.982], [11.215, 4.625, 0.139], [1.91, 0.257, 5.615], [10.806, 11.323, 12.247], [1.835, 10.75, 5.785], [1.545, 4.973, 9.279], [4.749, 0.079, 0.288], [13.635, 2.15, 6.438], [11.376, 11.448, 2.112], [3.699, 10.572, 1.18], [11.317, 4.083, 8.904], [9.403, 2.307, 11.809], [3.785, 3.942, 13.781], [12.353, 7.017, 2.863], [3.237, 1.424, 8.884], [13.92, 6.148, 6.089], [8.759, 10.373, 9.436], [8.403, 14.095, 10.087], [5.249, 9.433, 4.717], [6.654, 8.322, 7.893], [0.187, 3.814, 3.098], [12.135, 0.236, 9.743], [12.8, 14.021, 13.969], [7.377, 4.189, 14.102], [3.202, 7.57, 6.454], [7.537, 10.342, 2.111], [0.712, 12.406, 2.552], [12.648, 9.448, 4.884], [13.271, 10.291, 8.353], [4.848, 13.101, 3.625], [4.259, 2.696, 2.892], [5.849, 2.08, 11.396], [9.198, 6.272, 11.416], [1.158, 1.808, 0.439], [8.829, 6.324, 2.512], [7.821, 1.66, 3.155]], "Te": [[1.812, 7.662, 3.232], [6.174, 5.343, 4.905], [13.193, 3.269, 12.27], [0.738, 2.041, 10.707], [0.098, 5.905, 13.911], [2.918, 9.616, 9.672], [10.875, 7.544, 8.268], [10.354, 4.322, 5.025], [0.821, 13.288, 8.835], [8.939, 14.094, 0.347], [5.093, 6.819, 1.545], [2.474, 7.181, 13.463], [0.111, 12.116, 11.239], [6.521, 9.04, 12.02], [6.784, 11.627, 12.828], [7.648, 3.696, 8.613], [7.941, 12.337, 5.876], [2.371, 12.72, 12.694], [14.063, 9.964, 0.195]]}}, "structure_relaxed_by_dft": {"cubic_cell_side_angstrom": 14.457, "positions_angstrom": {"Ge": [[7.595, 10.198, 4.52], [8.854, 12.099, 11.24], [12.993, 13.149, 3.225], [14.128, 10.966, 5.902], [10.025, 11.763, 7.539], [9.551, 4.372, 13.007], [1.882, 0.893, 12.821], [5.756, 0.998, 3.913], [8.745, 7.399, 7.074], [11.031, 12.678, 14.443], [11.466, 2.355, 10.705], [11.049, 1.346, 0.698], [10.115, 14.075, 8.631], [1.898, 8.982, 1.011], [7.507, 6.494, 0.595], [5.317, 6.665, 7.107], [5.577, 4.28, 12.382], [3.133, 1.063, 1.712], [3.211, 3.755, 8.216], [8.704, 7.78, 13.279], [9.461, 14.014, 3.376], [4.136, 1.713, 13.067], [0.405, 4.07, 5.63], [2.487, 11.682, 7.936], [11.362, 9.551, 6.484], [5.364, 4.881, 8.783], [0.039, 6.015, 2.344], [8.293, 5.067, 6.446], [0.587, 8.723, 9.053], [5.427, 9.322, 2.315], [11.443, 2.943, 7.039], [3.893, 0.345, 6.911], [2.557, 13.89, 3.454], [10.819, 6.672, 1.29], [1.002, 9.469, 12.254], [1.354, 6.778, 7.723]], "Se": [[13.003, 13.074, 5.615], [5.29, 6.078, 10.903], [10.668, 8.609, 14.339], [11.881, 0.854, 3.09], [5.845, 1.468, 6.254], [4.611, 12.697, 7.725], [2.775, 3.895, 5.876], [9.86, 1.174, 6.833], [9.319, 8.546, 4.976], [13.857, 8.086, 10.974], [11.185, 4.502, 0.323], [1.922, 0.334, 5.563], [10.863, 11.377, 12.418], [2.01, 10.915, 5.716], [1.605, 5.086, 9.397], [4.812, 0.105, 0.251], [13.706, 2.229, 6.648], [11.564, 11.538, 2.103], [3.714, 10.575, 1.178], [11.317, 4.136, 9.1], [9.417, 2.241, 11.98], [3.777, 3.958, 13.861], [12.336, 6.788, 3.083], [3.113, 1.468, 8.886], [14.052, 6.21, 6.209], [9.092, 10.562, 9.466], [8.408, 14.266, 10.364], [5.337, 9.421, 4.698], [6.746, 8.428, 7.9], [0.234, 3.801, 3.242], [12.096, 0.244, 9.824], [12.594, 14.34, 13.932], [7.368, 4.194, 14.153], [3.237, 7.655, 6.521], [7.554, 10.384, 2.095], [0.778, 12.583, 2.422], [13.075, 9.432, 4.525], [13.448, 10.31, 8.149], [4.891, 13.189, 3.647], [4.376, 2.694, 2.904], [5.762, 2.162, 11.362], [9.421, 6.24, 11.581], [1.229, 1.847, 0.487], [8.807, 6.319, 2.529], [7.938, 1.629, 3.297]], "Te": [[1.853, 7.659, 3.248], [6.183, 5.388, 4.994], [13.204, 3.263, 12.42], [0.733, 2.158, 10.883], [14.405, 5.935, 14.186], [2.905, 9.855, 9.721], [10.946, 7.562, 8.336], [10.44, 4.388, 5.13], [0.702, 13.379, 8.836], [8.871, 13.985, 0.599], [5.118, 6.854, 1.436], [2.321, 7.157, 13.561], [0.095, 12.278, 11.279], [6.801, 9.064, 12.007], [6.837, 11.638, 12.858], [7.717, 3.808, 8.679], [7.849, 12.357, 5.897], [2.411, 12.823, 12.665], [14.155, 9.99, 0.165]]}}, "run_times": ["melt and quench on a learned NEP in LAMMPS, and an anneal on PET-MAD-S 1.6, 6 runs (100 atoms): 808 to 845 s each on 4 vCPUs (AMD EPYC).", "r²SCAN+rVV10 relaxation in VASP, 6 runs (100 atoms): 545 to 1,791 s each on 16 vCPUs (AMD EPYC, Intel Xeon).", "r²SCAN response to a field in VASP, 4 runs (100 atoms): 1,660 to 3,151 s each on 16 vCPUs (AMD EPYC).", "r²SCAN+rVV10 force constants in VASP, 4 runs (100 atoms): 403 to 1,086 s each on 16 vCPUs (AMD EPYC, Intel Xeon).", "r²SCAN+rVV10 elastic constants in VASP, 6 runs (100 atoms): 953 to 1,818 s each on 16 vCPUs (AMD EPYC, Intel Xeon).", "HSE06 levels in VASP, 4 runs (100 atoms): 181 to 243 s each on 16 vCPUs (AMD EPYC, Intel Xeon).", "r²SCAN optical spectrum in VASP, 4 runs (100 atoms): 571 to 689 s each on 16 vCPUs (AMD EPYC)."]}